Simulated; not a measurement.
{"formula": "InAs", "space_group": "F-43m", "property": "point defect", "of": {"defect": "interstitial H"}, "method": {"name": "HSE06 supercell at one k-point, with the atoms relaxed from where r²SCAN+rVV10 left them after a search in PBEsol, and corrected for its size, with r²SCAN+rVV10's changes of energy in a larger supercell of 128 atoms", "program": "VASP 6.6.1, with our DFT code for the band gap and the permittivities, and pydefect 0.10.1 for the correction", "known_error": "Hydrogen's levels were 0.09 eV from measured ones on average in eight semiconductors; those tests had no larger supercell and no relaxation in the hybrid."}, "notes": ["A shallow level's depth isn't the hybrid's own, since the model takes its mass and permittivity from the study in r²SCAN."], "caution": "Some of these results are doubtful; see the notes after them.", "values": {"host_band_gap_eV": 0.43, "stable_charges": [1, 0], "transition_levels": [{"charges": "+1/0", "above_valence_band_eV": 0.43, "below_conduction_band_eV": 0.0, "kind": "shallow donor"}]}, "structure": {"cell": {"a": 6.082}, "sites": [["In", "4a", 0, 0, 0], ["As", "4c", 0.25, 0.25, 0.25]], "relaxed_in": "r²SCAN+rVV10", "starting_structure": "a measured one from the Crystallography Open Database"}, "ground_state": {"method": "r²SCAN+rVV10", "program": "our DFT code", "energy_above_hull_meV_per_atom": 0, "magnetic_order": "none"}, "notes_on_the_results": {"notes": ["Charges from +1 to −1 were calculated, in a supercell of 54 atoms whose images lie 12.9 Å apart. There, at one mean-value k-point, away from Γ, VASP relaxed twelve defect structures with PBEsol, and then, with r²SCAN+rVV10, the best at each charge that the defect held. A relaxation stops, often at its first step in the second functional, once it is predicted to gain under 4 meV more in the first or 8 meV in the second, and that gain is counted. One that runs out of steps may have up to 50 meV left. The size correction (after Kumagai and Oba) uses a static permittivity of 14.9, from our DFT code's perturbation theory with r²SCAN. That functional gives this crystal a direct gap of only 0.15 eV, so the permittivity is a rough one, from a coarse k-mesh that avoids the points of high symmetry.", "VASP then relaxed the perfect cell and three of the defect's structures in HSE06, on the same lattice but without dispersion forces. The perfect cell's atoms hardly moved. The valence-band top is the perfect cell's highest level, moved by r²SCAN's step from its k-point to the true top, and the gap of 0.4 eV is HSE06's by our DFT code.", "With r²SCAN+rVV10, VASP also relaxed the states that are stable or nearly so in a larger supercell, of 128 atoms whose images lie 17.2 Å apart, and corrected them likewise. That changed their energies by +0.03 eV at +1. HSE06 wasn't run in that cell, and its energies at those charges are given the same changes.", "As the Fermi level rises through the gap, the defect's charge goes from +1 to 0. (+1/0) is shallow: no deeper state of its electron was found, and a hydrogen-like model with a calculated band mass of 0.046 free-electron masses binds it by under 0.01 eV. No negative state was found to be stable in the gap.", "Counting from the valence-band top, the study from r²SCAN+rVV10's energies, in the same gap, has (+1/0) shallow, under 0.01 eV from the conduction-band bottom by a hydrogen-like model.", "At a charge of +1, it has 1 As at 1.51 Å.", "The defect's own relaxation in HSE06 gained 0.00 eV at +1, 0.01 eV at 0 and 0.01 eV at −1.", "From H₂ gas at 1000 K and 1 bar, whatever else that would form, H⁺ costs 1.10 eV with the Fermi level at the valence-band top.", "With so narrow a gap in r²SCAN the bands are far from parabolic, so the band mass is rough, and so is a shallow level's depth. Only the nearest neighbours are listed, so longer bonds may be left out.", "The remaining notes are on the crystal's structure and ground state.", "In r²SCAN+rVV10, a gap as narrow as this crystal's is often half the real one, or less."]}, "run_times": {"this_property": ["Our DFT code, r²SCAN single point, 2 runs (2 atoms): 2 s (6×6×6 k-mesh) and 6 s (9×9×9 k-mesh) on 4 vCPUs (AMD EPYC 9R45).", "Our DFT code, r²SCAN single point with band energies, 4 runs (2 atoms, 7×7×7 k-mesh): from 3 s (bands at 2 k-points) to 5 s (bands at 4 k-points) on 4 vCPUs, summing to 16 s.", "Our DFT code, HSE06 single point with band energies, 2 runs (2 atoms, 7×7×7 k-mesh): 5 s (bands at 1 k-point) and 17 s (bands at 2 k-points) on 16 vCPUs (AMD EPYC).", "Our DFT code, r²SCAN DFPT permittivity and Born charges with their ground state (2 atoms, 5×5×5 k-mesh): 16 s on 4 vCPUs (Intel Xeon Platinum 8488C).", "Our DFT code, r²SCAN DFPT Γ-point phonons with their ground state (2 atoms, 5×5×5 k-mesh): 31 s on 4 vCPUs (Intel Xeon Platinum 8259CL).", "pydefect, finite-size charge corrections, 17 runs: 2 to 3 s each on 4 vCPUs (AMD EPYC), summing to 38 s.", "Its runs, timed or not, include those on the perfect crystal, and the semilocal search for the defect's structures."]}}